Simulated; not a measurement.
{"formula": "ZnSnAsP", "space_group": "I2_12_12_1", "property": "point defect", "of": {"defect": "P vacancy"}, "method": {"name": "HSE06 supercell at one k-point, with the atoms held where r²SCAN left them after a search in PBEsol, and corrected for its size", "program": "VASP 6.6.1, with our DFT code for the band gap and the permittivities, and pydefect 0.10.1 for the correction", "known_error": "Seven anion vacancies' levels were 0.5 eV from measured ones on average."}, "notes": ["Charges from +3 to −1 were calculated, in a supercell of 48 atoms whose images lie 10.8 Å apart. There, at one mean-value k-point, away from Γ, VASP relaxed twelve defect structures with PBEsol, and then, with r²SCAN, the best at each charge that the defect held. A relaxation stops, often at its first step in the second functional, once it is predicted to gain under 4 meV more in the first or 8 meV in the second, and that gain is counted. One that runs out of steps may have up to 50 meV left. The size correction (after Kumagai and Oba) uses a static permittivity of 14.1 to 14.3 by axis."], "structure": {"cell": {"a": 5.737, "b": 5.766, "c": 11.557}, "sites": [["Zn", "4c", 0, 0.25, 0.1164], ["Sn", "4c", 0, 0.25, 0.6236], ["As", "4a", 0.779, 0, 0.25], ["P", "4b", 0.25, 0.0169, 0]], "relaxed_in": "r²SCAN", "starting_structure": "a calculated one, made by putting other elements into a structure from the Materials Project or the Crystallography Open Database and relaxing it with the learned potential PET-OMat"}, "values": {"host_band_gap_eV": 1.14, "stable_charges": [1, 0, -1], "transition_levels": [{"charges": "+1/0", "above_valence_band_eV": 0.44, "below_conduction_band_eV": 0.7}, {"charges": "0/-1", "above_valence_band_eV": 0.71, "below_conduction_band_eV": 0.43}]}, "ground_state": {"method": "r²SCAN", "program": "our DFT code", "energy_above_hull_meV_per_atom": 5, "magnetic_order": "none"}, "notes_on_the_results": {"notes": ["VASP then ran HSE06 on three of the defect's structures and on the perfect cell, with the atoms held. Those are the states that were stable in r²SCAN or might become so, and the hybrid hasn't tested any other charge. The valence-band top is the perfect cell's highest level, moved by r²SCAN's step from its k-point to the true top, and the gap of 1.1 eV is HSE06's by our DFT code. These values leave out spin–orbit coupling, which narrows the ground state's gap by 0.06 eV.", "As the Fermi level rises through the gap, the defect's charge goes from +1 to 0, then −1. (+1/0) lies 0.44 eV above the valence-band top and 0.70 eV below the conduction-band bottom. (0/−1) lies 0.71 eV above the valence-band top and 0.43 eV below the conduction-band bottom.", "Counting from the valence-band top, the study from r²SCAN's energies, in the same gap, has (0/−1) at 0.70 eV.", "At a charge of +1, its 2 nearest Zn (at first 2.38 Å away) move about 0.5 Å outwards, and its 2 nearest Sn (at first 2.54 Å away) move about 0.3 Å inwards. At a charge of 0, with one unpaired electron and 65% of the atoms' spin on two Sn and two As, its 2 nearest Zn (at first 2.38 Å away) move about 0.45 Å outwards, and its 2 nearest Sn (at first 2.54 Å away) move about 0.35 Å inwards. At a charge of −1, its 2 nearest Zn (at first 2.38 Å away) move about 0.35 Å outwards, and its 2 nearest Sn (at first 2.54 Å away) move about 0.4 Å inwards.", "The remaining notes are on the crystal's structure and ground state.", "At its size, the gap in r²SCAN is typically 20 to 40% too narrow, by our tests, and can be under half the real one."]}, "run_times": {"this_property": ["Our DFT code, r²SCAN single point (8 atoms, 48 k-points): 7 s on 4 vCPUs (AMD EPYC).", "Our DFT code, HSE06 single point with band energies (8 atoms, 75 k-points, bands at 1 k-point): 56 s on 16 vCPUs (AMD EPYC).", "Our DFT code, r²SCAN single point with band energies (8 atoms, 5×5×5 k-mesh, bands at 4 k-points): 12 s on 4 vCPUs (AMD EPYC).", "Our DFT code, r²SCAN DFPT Γ-point phonons, permittivity and Born charges with their ground state (8 atoms, 200 k-points, further k-points of its own for the field's response): 6.9 min on 16 vCPUs (AMD EPYC).", "pydefect, finite-size charge corrections, 13 runs: 2 to 4 s each on 4 vCPUs, summing to 32 s.", "Its runs, timed or not, include those on the perfect crystal, and the semilocal search for the defect's structures."]}}